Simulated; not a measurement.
{"title": "On bare rutile TiO₂(110), one Ti atom takes 1 CH₃COO", "sort": "removal by an acid", "process": "A model of a step in thermal atomic layer etching. Materials and reagents are varied systematically, so this pair needn't be a known or workable etch.", "surface": "bare rutile TiO₂(110). The reacting atom is one of the top Ti atoms, chosen for its low coordination. It starts with 5 O as neighbours.", "notation": "Each energy is that of its equation's right side less the left, so it's negative where energy is released. What isn't in square brackets is a gas.", "series": [{"series": "On oxides, a metal atom takes 1 CH₃COO", "what_changes": "the surface", "here": "bare rutile TiO₂(110)"}, {"series": "On the (110) face of a rutile dioxide, a metal atom takes 1 CH₃COO", "what_changes": "the compound", "here": "TiO₂"}, {"series": "On bare rutile TiO₂(110), one Ti atom takes 1 of an anionic ligand", "what_changes": "the ligand", "here": "CH₃COO"}, {"series": "On bare rutile TiO₂(110), one Ti atom takes one CH₃COO after another", "what_changes": "their number", "here": 1}], "method": {"slab": "The slab was cut from the bulk crystal, with 3 trilayers, of which the lowest is held. Its back has split water, which stands in for the crystal below. For this record DFT relaxed all but the 54 held atoms of the slab's 126 (Ti₃₆H₁₂O₇₈), in a periodic cell of 10.97 by 10.97 Å at 72° (1.15 nm²) that is 30 Å high.", "dft": "Plane-wave PAW DFT in our DFT code, with a cutoff of 570 eV (around which the plane waves fade out), the Γ point alone, Gaussian smearing of 0.02 eV and a dipole correction. Each gas is one molecule in a box, at the same cutoff. Structures were converged on r²SCAN+rVV10's own forces, to 0.03 eV/Å unless a doubt says otherwise, by our optimiser, in which a learned potential only chooses the next point. Each energy is then a single point with a search for lower electronic states, magnetic ones included. The values in HSE06-D3(BJ), rev-vdW-DF2, RPBE and ωB97M-V are such single points on r²SCAN+rVV10's structures, and not those methods' own minima or saddles. RPBE has no dispersion term, so can put a state that dispersion binds, as it does a large adsorbed molecule, far too high.", "search": "Each changed surface was searched with the potential PET-MAD-S 1.6, learned from r²SCAN without spin, with D3(BJ) added, in 432 relaxations from random starts, short hot dynamics, ligands placed anew, hops of anions and hops of protons. Only forms in which every ligand is whole and bonded to the reacting atom, and no other metal atom has moved by over 1.6 Å, were counted. Those counts include a deeper search, from new starts and with more moves of anions, for the surface with 1 CH₃COO on its Ti atom and 1 H on its O atoms. Molecules' shapes and spins were searched with the learned potential OrbMol-v2. DFT relaxed the lowest one or few of each, and its own lowest is given. A lower form may exist."}, "known_errors": ["This sort missed our check against whether acetylacetone etches oxide powders continuously, a little or not at all, which tests only an order. Over 9 cases, the energy of an atom's whole removal from one flat face in r²SCAN+rVV10 put 7 of 20 like pairs (35%) in the measured order, where the mark was 75% and chance gives 50%. So these energies alone don't tell which oxides an acid etches. No other acid was tested. Split afterwards, 4 of 6 pairs of one valence were right, but only 3 of the other 14. The likely reason is that these energies lack the entropy of the gas that is used up, and so favour a metal that takes more ligands.", "A search with twice the effort and another seed led DFT to a form of one of the changed surfaces over 0.1 eV lower in 11 of 46 repeated cases (by up to 1.33 eV). Those repeats were made without any deeper search. On halides, slabs with 1.5 to 2.1 times the atoms changed 12 cases' energies by 0.076 eV on average (2.1% of their mean size), and by at most 0.22. VASP, on the same structures and where it found the same total moments, changed 26 cases' energies by 0.035 eV on average (1.3% of their mean size), and by at most 0.18. A finer k-mesh changed 24 cases' energies by 0.007 eV on average (0.2% of their mean size), and by at most 0.08.", "With two or more ligands on the atom, one search alone can miss a far lower form. ", "Molecules and crystals passed our check of the changes between like cases, against measured or tabulated enthalpies, which include the vibrations that these energies lack. r²SCAN+rVV10's mean errors, with their shares of the enthalpies' mean size, were 0.17 eV (5%) for 19 sublimations of halides, 0.10 eV (9%) for 13 gaseous dimers and adducts, 0.31 eV (33%) for 9 gas reactions that each exchange two to four F for Cl (half of it from InF₃ alone) and 0.33 eV (35%) for 4 reactions that form gaseous acetylacetonates. In the first two groups its values mostly lie above the enthalpies. On r²SCAN+rVV10's structures the four shares were 4, 8, 50 and 52% in HSE06-D3(BJ); 11, 10, 39 and 46% in rev-vdW-DF2; 43, 42, 41 and 53% in RPBE; 4, 5, 35 and 24% in ωB97M-V.", "Energies are electronic ones, extrapolated to no smearing, with no zero-point, thermal or entropy terms and no spin–orbit coupling. They hold for this slab and coverage, and the slab's size wasn't varied for this case.", "These are differences between minima. No barrier was calculated, nor any decomposition of the ligands, and each gas is the one written molecule, though some would condense or form larger ones."], "doubts": ["Some of these results are doubtful; see the notes after them."], "values": [{"quantity": "energy to take up the last ligand from its acid", "definition": "[the starting surface] + CH₃COOH → [the surface with 1 CH₃COO on its Ti atom and 1 H on its O atoms]", "eV": {"r²SCAN+rVV10": -2.29, "HSE06-D3(BJ)": -2.24, "rev-vdW-DF2": -1.96, "RPBE": -0.83, "ωB97M-V": -2.32}, "agreement": "The 4 methods with dispersion agree on the sign, and span 0.36 eV, or 16% of r²SCAN+rVV10's value. RPBE, without dispersion, has the same sign as r²SCAN+rVV10."}], "states": {"about": "All of these are r²SCAN+rVV10's, unless a key names another method. An atom's number is its place in the cell, and a bonded neighbour is any atom within about 1.3 times the sum of the covalent radii. A slab's gap and edges are those of the whole thin slab at its k-points, surface states and underside included, so they aren't the material's own. The dipole is the whole cell's, and is positive where its positive end is on top. Numbers differ from state to state. Positions are those of the reacting atom, its ligands and their bonded neighbours, or of the atoms around a vacancy, with the vacuum along +z.", "each": [{"state": "the starting surface", "formula": "Ti₃₆H₁₂O₇₈", "bonded_neighbours_Å": {"Ti98": "O86 1.79, O110 1.94, O109 1.94, O119 1.94, O118 1.94"}, "bonds_that_tie_it_to_the_surface_Å": {"Ti98": [1.79, 1.94, 1.94, 1.94, 1.94]}, "bader_charges_e": {"Ti98": 2.33}, "gap_eV": {"r²SCAN+rVV10": 2.27, "HSE06-D3(BJ)": 3.43}, "band_edges_from_the_vacuum_eV": {"r²SCAN+rVV10": {"highest_filled": -7.53, "lowest_empty": -5.26}, "HSE06-D3(BJ)": {"highest_filled": -8.27, "lowest_empty": -4.84}}, "dipole_e_Å": -0.52, "positions_Å": "O86 2.40 1.74 12.84; Ti98 2.40 1.73 14.64; O109 0.49 1.84 14.97; O110 2.87 3.58 14.97; O118 1.93 -0.13 14.95; O119 4.31 1.62 14.95"}, {"state": "the surface with 1 CH₃COO on its Ti atom and 1 H on its O atoms", "formula": "Ti₃₆C₂H₁₆O₈₀", "other_starts_relaxed_by_dft_lie_higher_by_eV": [0.34, 0.4], "bonded_neighbours_Å": {"Ti98": "O118 1.93, O109 1.94, O119 1.96, O110 1.96, O86 1.96, O128 2.04", "H127": "O122 0.96"}, "bonds_that_tie_it_to_the_surface_Å": {"Ti98": [1.93, 1.94, 1.96, 1.96, 1.96]}, "ligands'_bonds_to_metal_atoms_Å": ["CH₃COO: O128–Ti98 2.04, O131–Ti97 2.01"], "rise_from_its_starting_place_Å": 0.17, "bader_charges_e": {"Ti98": 2.38, "O128": -1.24, "O131": -1.22, "sum over the ligands": -0.61}, "gap_eV": {"r²SCAN+rVV10": 2.26, "HSE06-D3(BJ)": 3.41}, "band_edges_from_the_vacuum_eV": {"r²SCAN+rVV10": {"highest_filled": -6.71, "lowest_empty": -4.46}, "HSE06-D3(BJ)": {"highest_filled": -7.46, "lowest_empty": -4.04}}, "dipole_e_Å": 0.0, "positions_Å": "O86 2.41 1.76 12.85; Ti97 0.03 -0.03 14.82; Ti98 2.39 1.73 14.81; O109 0.46 1.89 14.74; O110 2.88 3.62 14.94; O118 1.96 -0.15 14.75; O119 4.34 1.63 14.92; O122 0.50 4.31 16.11; H127 0.91 3.78 16.81; O128 2.08 1.56 16.82; C129 1.24 0.80 17.40; C130 1.36 0.63 18.88; O131 0.33 0.16 16.81; H132 1.98 -0.26 19.05; H133 1.86 1.48 19.33; H134 0.38 0.45 19.32"}, {"state": "CH₃COOH", "formula": "C₂H₄O₂", "bonded_neighbours_Å": {"H1": "O2 0.97"}, "bader_charges_e": {"H1": 0.59, "O5": -1.23}}]}, "notes_on_the_results": {"doubts": ["Binding on this face swings with the number of layers. On the bare slab, split water is bound about 0.1 eV (8%) more strongly than the mean for six and seven layers, and NH₃ within 2% of it. The slab's highest filled level lies in its lower half, about 0.3 eV inside the upper half's gap."]}, "run_times": ["r²SCAN+rVV10 relaxation in our DFT code, with the learned potential PET-MAD choosing the steps, 4 runs (126 to 134 atoms): 52 to 139 s each on 16 vCPUs (AMD EPYC, Intel Xeon).", "r²SCAN+rVV10 single point in our DFT code, with a search for lower electronic states, 4 runs (126 to 134 atoms): 87 to 342 s each on 16 vCPUs (AMD EPYC, Intel Xeon).", "search for low forms with the learned potential PET-MAD and D3(BJ), 4 runs (129 to 134 atoms): 1,433 to 6,318 s each on 16 vCPUs (AMD EPYC).", "search for low forms with the learned potential PET-MAD and D3(BJ) (126 atoms): 2,694 s on 32 vCPUs (AMD EPYC).", "rev-vdW-DF2 single point in our DFT code, with a search for lower electronic states, 2 runs (126 to 134 atoms): 41 to 228 s each on 16 vCPUs (AMD EPYC, Intel Xeon).", "RPBE single point in our DFT code, with a search for lower electronic states, 2 runs (126 to 134 atoms): 26 to 99 s each on 16 vCPUs (AMD EPYC, Intel Xeon).", "HSE06-D3(BJ) single point in our DFT code, with a search for lower electronic states (126 atoms): 19 s on one H200.", "ωB97M-V single point in our DFT code, with a search for lower electronic states (126 atoms): 35 s on one H100.", "HSE06-D3(BJ) single point in our DFT code, with a search for lower electronic states (134 atoms): 585 s on 16 vCPUs (Intel Xeon).", "ωB97M-V single point in our DFT code, with a search for lower electronic states (134 atoms): 1,610 s on 16 vCPUs (AMD EPYC).", "search for a molecule's low forms with the learned potential OrbMol-v2 (8 atoms): 14 s on 8 vCPUs (Intel Xeon).", "r²SCAN+rVV10 relaxation of a molecule in our DFT code, with the learned potential OrbMol-v2 choosing the steps (8 atoms): 18 s on 16 vCPUs (AMD EPYC).", "r²SCAN+rVV10 single point of a molecule in our DFT code, with a search for lower electronic states (8 atoms): 40 s on 8 vCPUs (AMD EPYC).", "rev-vdW-DF2 single point of a molecule in our DFT code, with a search for lower electronic states (8 atoms): 25 s on 8 vCPUs (AMD EPYC).", "RPBE single point of a molecule in our DFT code, with a search for lower electronic states (8 atoms): 12 s on 8 vCPUs (AMD EPYC).", "HSE06-D3(BJ) single point of a molecule in our DFT code, with a search for lower electronic states (8 atoms): 28 s on 8 vCPUs (AMD EPYC).", "ωB97M-V single point of a molecule in our DFT code, with a search for lower electronic states (8 atoms): 117 s on 8 vCPUs (AMD EPYC)."]}